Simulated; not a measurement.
{"material": "Si₀.₃₇₅Ge₀.₆₂₅/Si₀.₉₀₆₂₅Sn₀.₀₉₃₇₅ on Si(001)", "family": "junctions of silicon, germanium and tin", "design": {"substrate": "Si", "face": "001", "first": "Si0.375Ge0.625", "second": "Si0.90625Sn0.09375"}, "junction": "Si₀.₃₇₅Ge₀.₆₂₅/Si₀.₉₀₆₂₅Sn₀.₀₉₃₇₅ on Si(001)", "substrate": "Si", "face": "001", "method": "VASP 6.6.1, with our DFT code for larger cells. Each layer is strained to the substrate's lattice and relaxed in r²SCAN+rVV10. Its band edges are HSE06's, plus the shift that spin–orbit coupling gives the valence edge in r²SCAN. A superlattice of the two, relaxed in r²SCAN, lines them up. An alloy's conduction edge is the centre of its lowest unfolded valley. An alloy's valence edge comes from the centre of its cell's three top levels, split again by the standard three-band formula, with its parents' calculated splitting under this strain and the cell's own strength of spin–orbit coupling. For both layers, our DFT code then relaxed the small cell and several random ones of 256 atoms in r²SCAN+rVV10, under the same strain, and calculated their levels in HSE06. The random cells' mean edges take the place of the small cell's. They are lined up with that cell by the mean potential at their atoms. The two programs' energies are matched at the small cell's highest filled and lowest empty levels, and our DFT code's unfolded weights are scaled to match VASP's in the small cell. The superlattice, the spin–orbit shift and the structures that are shown are the small cell's. In each random cell, the top levels that the strain leaves within 0.1 eV of the highest are averaged and split again, and a valley's centre leaves out levels over 1 eV above its median.", "check_against_measurements": {"summary": "Against 19 measured junctions on (001), the barrier for holes missed by 0.10 eV on average, which passed narrowly. Most were measured by only one laboratory each, 17 have pure silicon as one side, and only three differ in tin, by up to 10%. The four barriers for electrons all join silicon to alloys with at most 35% germanium, so those in germanium-rich or tin alloys are unchecked, as are junctions of germanium with its tin alloys, the (110) face and the gaps.", "properties": {"barrier for holes": {"bar": "met", "least_change_taken_as_resolved": "0.2 eV"}, "barrier for electrons": {"bar": "missed, with only four measured junctions against the six needed, though those were 0.05 eV off on average", "least_change_taken_as_resolved": "0.2 eV"}}}, "limits": "The atoms are at rest and the interfaces abrupt. Each layer is taken as coherent and uniform, whether or not it could be grown so. This method's gaps are mostly too small, by up to about 0.3 eV in cubic III–V compounds, 0.5 in cubic II–VI ones and 0.9 in ZnO, so it can close a narrow gap that is really open. The random cells' standard errors are only from the scatter between them, and their edges aren't known to have converged with their size. A widely spread valley's centre is only a rough stand-in for a band edge, since real states lie below it. It depends a little on how the two programs' energies are matched, and on how far up its levels are counted. Alloys of very unlike anions can have partly localised states above their valence edge. The check against measurements was made without the larger cells, so it doesn't test that step.", "definition": "A barrier is the step in energy that a carrier meets in passing from the first layer into the second, as the mean of the superlattice's two interfaces. For electrons it is the second layer's conduction edge less the first's, and for holes the first layer's valence edge less the second's.", "barriers_eV": {"HSE06": {"electrons": -0.263, "holes": 0.317}, "HSE06 with spin–orbit coupling": {"electrons": -0.263, "holes": 0.327}}, "alignment_as_calculated": "of type II, with electrons in the second layer and holes in the first, whose edges lie 0.42 eV apart", "first_layer": {"material": "Si0.375Ge0.625", "cell": "one special quasirandom structure of 32 atoms, and 4 random cells of 256 for its edges", "unstrained_a_by_Vegards_law_A": 5.568, "mean_strain_in_plane_percent": -2.44, "strain_along_growth_axis_percent": 1.58, "mean_tensile_stress_in_plane_GPa": -4.0, "mean_bond_lengths_A": {"Ge–Ge": 2.414, "Si–Ge": 2.374, "Si–Si": 2.342}, "band_gap_eV": {"HSE06": 0.755, "HSE06 with spin–orbit coupling": 0.685}, "standard_errors_of_the_random_cells_mean_eV": {"valence_edge": 0.004, "conduction_edge": 0.001, "gap": 0.003}, "HSE06_valleys_above_conduction_edge_eV": {"Δ": [0.0, 0.0, 0.39], "X": [0.17, 0.17, 0.49], "L": [0.5, 0.5, 0.5, 0.5], "Γ": [1.53]}, "splitting_of_top_two_valence_bands_from_its_parents_under_this_strain_eV": 0.109, "small_cells_own_highest_level_above_the_valence_edge_eV": 0.006, "structure_before_relaxing": {"cell_A": [[7.682, 0.0, 0.0], [0.0, 7.682, 0.0], [0.0, 0.0, 11.398]], "symbols": ["Si", "Ge", "Ge", "Ge", "Ge", "Ge", "Si", "Ge", "Si", "Ge", "Si", "Ge", "Ge", "Ge", "Ge", "Ge", "Si", "Si", "Si", "Ge", "Ge", "Ge", "Ge", "Si", "Si", "Ge", "Ge", "Si", "Ge", "Si", "Ge", "Si"], "positions_A": [[0.0, 0.0, 0.712], [1.92, 0.0, 2.137], [1.92, 1.92, 3.562], [0.0, 1.92, 4.987], [0.0, 0.0, 6.411], [1.92, 0.0, 7.836], [1.92, 1.92, 9.261], [0.0, 1.92, 10.686], [0.0, 3.841, 0.712], [1.92, 3.841, 2.137], [1.92, 5.762, 3.562], [0.0, 5.762, 4.987], [0.0, 3.841, 6.411], [1.92, 3.841, 7.836], [1.92, 5.762, 9.261], [0.0, 5.762, 10.686], [3.841, 0.0, 0.712], [5.762, 0.0, 2.137], [5.762, 1.92, 3.562], [3.841, 1.92, 4.987], [3.841, 0.0, 6.411], [5.762, 0.0, 7.836], [5.762, 1.92, 9.261], [3.841, 1.92, 10.686], [3.841, 3.841, 0.712], [5.762, 3.841, 2.137], [5.762, 5.762, 3.562], [3.841, 5.762, 4.987], [3.841, 3.841, 6.411], [5.762, 3.841, 7.836], [5.762, 5.762, 9.261], [3.841, 5.762, 10.686]]}, "structure_after_relaxing": {"cell_A": [[7.682, 0.0, 0.0], [0.0, 7.682, 0.0], [0.0, 0.0, 11.312]], "symbols": ["Si", "Ge", "Ge", "Ge", "Ge", "Ge", "Si", "Ge", "Si", "Ge", "Si", "Ge", "Ge", "Ge", "Ge", "Ge", "Si", "Si", "Si", "Ge", "Ge", "Ge", "Ge", "Si", "Si", "Ge", "Ge", "Si", "Ge", "Si", "Ge", "Si"], "positions_A": [[-0.025, 0.002, 0.735], [1.931, -0.03, 2.095], [1.924, 1.925, 3.511], [-0.035, 1.922, 4.915], [0.006, 0.003, 6.367], [1.933, 0.028, 7.812], [1.95, 1.917, 9.237], [0.021, 1.92, 10.632], [0.003, 3.841, 0.717], [1.932, 3.872, 2.091], [1.949, 5.756, 3.531], [0.024, 5.759, 4.922], [-0.025, 3.837, 6.387], [1.932, 3.815, 7.813], [1.946, 5.766, 9.243], [-0.013, 5.763, 10.656], [3.866, 0.004, 0.688], [5.75, 0.023, 2.09], [5.756, 1.897, 3.484], [3.874, 1.922, 4.916], [3.835, -0.024, 6.333], [5.75, -0.008, 7.786], [5.731, 1.946, 9.206], [3.822, 1.92, 10.631], [3.839, 3.838, 0.671], [5.751, 3.815, 2.087], [5.733, 5.786, 3.507], [3.82, 5.758, 4.921], [3.866, 3.864, 6.354], [5.75, 3.848, 7.788], [5.735, 5.735, 9.213], [3.853, 5.763, 10.652]]}}, "second_layer": {"material": "Si0.90625Sn0.09375", "cell": "one special quasirandom structure of 32 atoms, and 4 random cells of 256 for its edges", "unstrained_a_by_Vegards_law_A": 5.535, "mean_strain_in_plane_percent": -1.86, "strain_along_growth_axis_percent": 1.33, "mean_tensile_stress_in_plane_GPa": -3.2, "mean_bond_lengths_A": {"Si–Si": 2.35, "Si–Sn": 2.509, "Sn–Sn": 2.676}, "band_gap_eV": {"HSE06": 0.809, "HSE06 with spin–orbit coupling": 0.749}, "standard_errors_of_the_random_cells_mean_eV": {"valence_edge": 0.012, "conduction_edge": 0.001, "gap": 0.012}, "HSE06_valleys_above_conduction_edge_eV": {"Δ": [0.0, 0.0, 0.29], "X": [0.13, 0.13, 0.4], "L": [1.02, 1.02, 1.02, 1.02], "Γ": [2.01]}, "splitting_of_top_two_valence_bands_from_its_parents_under_this_strain_eV": 0.089, "small_cells_own_highest_level_above_the_valence_edge_eV": 0.15, "structure_before_relaxing": {"cell_A": [[7.682, 0.0, 0.0], [0.0, 7.682, 0.0], [0.0, 0.0, 11.267]], "symbols": ["Si", "Si", "Si", "Si", "Si", "Si", "Si", "Si", "Si", "Si", "Si", "Si", "Si", "Si", "Si", "Si", "Si", "Si", "Si", "Si", "Si", "Si", "Sn", "Si", "Si", "Si", "Si", "Si", "Si", "Sn", "Si", "Sn"], "positions_A": [[0.0, 0.0, 0.704], [1.92, 0.0, 2.113], [1.92, 1.92, 3.521], [0.0, 1.92, 4.929], [0.0, 0.0, 6.338], [1.92, 0.0, 7.746], [1.92, 1.92, 9.155], [0.0, 1.92, 10.563], [0.0, 3.841, 0.704], [1.92, 3.841, 2.113], [1.92, 5.762, 3.521], [0.0, 5.762, 4.929], [0.0, 3.841, 6.338], [1.92, 3.841, 7.746], [1.92, 5.762, 9.155], [0.0, 5.762, 10.563], [3.841, 0.0, 0.704], [5.762, 0.0, 2.113], [5.762, 1.92, 3.521], [3.841, 1.92, 4.929], [3.841, 0.0, 6.338], [5.762, 0.0, 7.746], [5.762, 1.92, 9.155], [3.841, 1.92, 10.563], [3.841, 3.841, 0.704], [5.762, 3.841, 2.113], [5.762, 5.762, 3.521], [3.841, 5.762, 4.929], [3.841, 3.841, 6.338], [5.762, 3.841, 7.746], [5.762, 5.762, 9.155], [3.841, 5.762, 10.563]]}, "structure_after_relaxing": {"cell_A": [[7.682, 0.0, 0.0], [0.0, 7.682, 0.0], [0.0, 0.0, 11.217]], "symbols": ["Si", "Si", "Si", "Si", "Si", "Si", "Si", "Si", "Si", "Si", "Si", "Si", "Si", "Si", "Si", "Si", "Si", "Si", "Si", "Si", "Si", "Si", "Sn", "Si", "Si", "Si", "Si", "Si", "Si", "Sn", "Si", "Sn"], "positions_A": [[0.041, -0.013, 0.749], [1.9, -0.006, 2.157], [1.902, 1.899, 3.499], [0.021, 1.895, 4.871], [0.025, 0.003, 6.257], [1.903, 0.017, 7.688], [1.913, 1.918, 9.124], [0.132, 1.914, 10.645], [0.021, 3.867, 0.728], [1.899, 3.847, 2.162], [1.917, 5.78, 3.488], [0.034, 5.777, 4.86], [0.136, 3.828, 6.154], [1.898, 3.816, 7.678], [1.813, 5.757, 9.001], [0.036, 5.786, 10.529], [3.807, 0.085, 0.857], [5.784, 0.016, 2.134], [5.78, 1.919, 3.529], [3.82, 1.895, 4.874], [3.82, -0.02, 6.283], [5.783, -0.07, 7.583], [5.747, 1.817, 9.237], [3.691, 1.91, 10.662], [3.82, 3.76, 0.836], [5.782, 3.823, 2.133], [5.762, 5.76, 3.507], [3.803, 5.776, 4.858], [3.7, 3.847, 6.181], [5.775, 3.918, 7.581], [5.892, 5.884, 9.099], [3.829, 5.778, 10.526]]}}, "superlattice_before_relaxing": {"cell_A": [[7.682, 0.0, 0.0], [0.0, 7.682, 0.0], [0.0, 0.0, 33.794]], "symbols": ["Si", "Ge", "Ge", "Ge", "Ge", "Ge", "Si", "Ge", "Si", "Ge", "Si", "Ge", "Ge", "Ge", "Ge", "Ge", "Si", "Si", "Si", "Ge", "Ge", "Ge", "Ge", "Si", "Si", "Ge", "Ge", "Si", "Ge", "Si", "Ge", "Si", "Si", "Ge", "Ge", "Ge", "Si", "Ge", "Si", "Ge", "Si", "Si", "Si", "Ge", "Si", "Ge", "Ge", "Si", "Si", "Si", "Si", "Si", "Si", "Si", "Si", "Si", "Si", "Si", "Si", "Si", "Si", "Si", "Si", "Si", "Si", "Si", "Si", "Si", "Si", "Si", "Sn", "Si", "Si", "Si", "Si", "Si", "Si", "Sn", "Si", "Sn", "Si", "Si", "Si", "Si", "Si", "Si", "Si", "Si", "Si", "Si", "Si", "Si", "Si", "Si", "Si", "Si"], "positions_A": [[7.657, 0.002, 0.735], [1.931, 7.652, 2.095], [1.924, 1.925, 3.511], [7.647, 1.922, 4.915], [0.006, 0.003, 6.367], [1.933, 0.028, 7.812], [1.95, 1.917, 9.237], [0.021, 1.92, 10.632], [0.003, 3.841, 0.717], [1.932, 3.872, 2.091], [1.949, 5.756, 3.531], [0.024, 5.759, 4.922], [7.657, 3.837, 6.387], [1.932, 3.815, 7.813], [1.946, 5.766, 9.243], [7.669, 5.763, 10.656], [3.866, 0.004, 0.688], [5.75, 0.023, 2.09], [5.756, 1.897, 3.484], [3.874, 1.922, 4.916], [3.835, 7.658, 6.333], [5.75, 7.674, 7.786], [5.731, 1.946, 9.206], [3.822, 1.92, 10.631], [3.839, 3.838, 0.671], [5.751, 3.815, 2.087], [5.733, 5.786, 3.507], [3.82, 5.758, 4.921], [3.866, 3.864, 6.354], [5.75, 3.848, 7.788], [5.735, 5.735, 9.213], [3.853, 5.763, 10.652], [7.657, 0.002, 12.047], [1.931, 7.652, 13.407], [1.924, 1.925, 14.823], [7.647, 1.922, 16.227], [0.003, 3.841, 12.029], [1.932, 3.872, 13.403], [1.949, 5.756, 14.843], [0.024, 5.759, 16.234], [3.866, 0.004, 12.0], [5.75, 0.023, 13.402], [5.756, 1.897, 14.796], [3.874, 1.922, 16.228], [3.839, 3.838, 11.983], [5.751, 3.815, 13.399], [5.733, 5.786, 14.819], [3.82, 5.758, 16.233], [0.041, 7.669, 17.717], [1.9, 7.676, 19.125], [1.902, 1.899, 20.467], [0.021, 1.895, 21.839], [0.025, 0.003, 23.225], [1.903, 0.017, 24.656], [1.913, 1.918, 26.092], [0.132, 1.914, 27.613], [0.021, 3.867, 17.696], [1.899, 3.847, 19.13], [1.917, 5.78, 20.456], [0.034, 5.777, 21.828], [0.136, 3.828, 23.122], [1.898, 3.816, 24.646], [1.813, 5.757, 25.969], [0.036, 5.786, 27.497], [3.807, 0.085, 17.825], [5.784, 0.016, 19.102], [5.78, 1.919, 20.497], [3.82, 1.895, 21.842], [3.82, 7.662, 23.251], [5.783, 7.612, 24.551], [5.747, 1.817, 26.205], [3.691, 1.91, 27.63], [3.82, 3.76, 17.804], [5.782, 3.823, 19.101], [5.762, 5.76, 20.475], [3.803, 5.776, 21.825], [3.7, 3.847, 23.149], [5.775, 3.918, 24.549], [5.892, 5.884, 26.067], [3.829, 5.778, 27.494], [0.041, 7.669, 28.934], [1.9, 7.676, 30.342], [1.902, 1.899, 31.684], [0.021, 1.895, 33.056], [0.021, 3.867, 28.914], [1.899, 3.847, 30.347], [1.917, 5.78, 31.673], [0.034, 5.777, 33.045], [3.807, 0.085, 29.042], [5.784, 0.016, 30.319], [5.78, 1.919, 31.714], [3.82, 1.895, 33.059], [3.82, 3.76, 29.022], [5.782, 3.823, 30.318], [5.762, 5.76, 31.692], [3.803, 5.776, 33.043]]}, "superlattice_after_relaxing": {"cell_A": [[7.682, 0.0, 0.0], [0.0, 7.682, 0.0], [0.0, 0.0, 33.794]], "symbols": ["Si", "Ge", "Ge", "Ge", "Ge", "Ge", "Si", "Ge", "Si", "Ge", "Si", "Ge", "Ge", "Ge", "Ge", "Ge", "Si", "Si", "Si", "Ge", "Ge", "Ge", "Ge", "Si", "Si", "Ge", "Ge", "Si", "Ge", "Si", "Ge", "Si", "Si", "Ge", "Ge", "Ge", "Si", "Ge", "Si", "Ge", "Si", "Si", "Si", "Ge", "Si", "Ge", "Ge", "Si", "Si", "Si", "Si", "Si", "Si", "Si", "Si", "Si", "Si", "Si", "Si", "Si", "Si", "Si", "Si", "Si", "Si", "Si", "Si", "Si", "Si", "Si", "Sn", "Si", "Si", "Si", "Si", "Si", "Si", "Sn", "Si", "Sn", "Si", "Si", "Si", "Si", "Si", "Si", "Si", "Si", "Si", "Si", "Si", "Si", "Si", "Si", "Si", "Si"], "positions_A": [[7.651, -0.011, 0.674], [1.929, 7.647, 2.048], [1.918, 1.931, 3.466], [7.648, 1.923, 4.897], [0.007, 0.004, 6.363], [1.933, 0.029, 7.819], [1.949, 1.917, 9.255], [0.023, 1.919, 10.661], [-0.015, 3.86, 0.655], [1.929, 3.882, 2.033], [1.95, 5.756, 3.5], [0.027, 5.759, 4.907], [7.656, 3.837, 6.383], [1.932, 3.813, 7.82], [1.946, 5.765, 9.26], [7.669, 5.761, 10.685], [3.872, 0.006, 0.644], [5.753, 0.02, 2.057], [5.76, 1.897, 3.454], [3.871, 1.923, 4.887], [3.832, 7.662, 6.325], [5.748, 7.674, 7.792], [5.73, 1.947, 9.224], [3.819, 1.919, 10.659], [3.856, 3.843, 0.624], [5.753, 3.825, 2.062], [5.731, 5.791, 3.491], [3.816, 5.76, 4.906], [3.864, 3.862, 6.344], [5.747, 3.847, 7.792], [5.733, 5.733, 9.231], [3.851, 5.76, 10.682], [7.656, 0.001, 12.086], [1.932, 7.649, 13.456], [1.926, 1.915, 14.895], [7.636, 1.916, 16.306], [0.007, 3.838, 12.071], [1.933, 3.869, 13.466], [1.948, 5.761, 14.91], [0.011, 5.757, 16.306], [3.865, 0.003, 12.038], [5.749, 0.023, 13.45], [5.754, 1.897, 14.851], [3.885, 1.916, 16.314], [3.833, 3.835, 12.022], [5.749, 3.809, 13.439], [5.732, 5.778, 14.864], [3.831, 5.757, 16.304], [-0.021, 7.678, 17.715], [1.929, 7.684, 19.013], [1.942, 1.885, 20.406], [0.028, 1.889, 21.765], [0.033, 0.012, 23.192], [1.9, 0.022, 24.644], [1.913, 1.918, 26.086], [0.143, 1.913, 27.617], [-0.014, 3.836, 17.726], [1.929, 3.83, 19.061], [1.921, 5.787, 20.38], [0.057, 5.777, 21.802], [0.145, 3.814, 23.083], [1.893, 3.81, 24.632], [1.811, 5.758, 25.955], [0.043, 5.792, 27.495], [3.862, -0.032, 17.69], [5.753, -0.021, 19.101], [5.744, 1.915, 20.458], [3.816, 1.891, 21.836], [3.816, 7.658, 23.242], [5.79, 7.615, 24.535], [5.747, 1.815, 26.208], [3.681, 1.907, 27.637], [3.855, 3.864, 17.701], [5.754, 3.852, 19.102], [5.761, 5.756, 20.5], [3.783, 5.777, 21.806], [3.694, 3.848, 23.136], [5.783, 3.916, 24.53], [5.897, 5.886, 26.059], [3.825, 5.784, 27.494], [0.06, 7.669, 28.948], [1.893, 7.673, 30.415], [1.887, 1.931, 31.738], [-0.006, 1.924, 33.125], [0.03, 3.872, 28.912], [1.894, 3.86, 30.372], [1.916, 5.76, 31.76], [-0.032, 5.767, 33.077], [3.786, 0.087, 29.065], [5.789, 0.028, 30.304], [5.797, 1.924, 31.709], [3.848, 1.924, 33.056], [3.811, 3.762, 29.027], [5.788, 3.821, 30.303], [5.764, 5.766, 31.653], [3.871, 5.767, 33.069]]}, "run_times": ["r²SCAN+rVV10 relaxation of the 32-atom cell in our DFT code, 2 runs (32 atoms): 9 to 40 s each on 16 vCPUs (AMD EPYC, Intel Xeon).", "HSE06 levels of the 32-atom cell in our DFT code, 2 runs (32 atoms): 17 to 76 s each on 16 vCPUs (AMD EPYC, Intel Xeon).", "r²SCAN+rVV10 relaxation of a random cell of 256 atoms in our DFT code, 8 runs (256 atoms): 83 to 381 s each on 32 vCPUs (AMD EPYC, Intel Xeon).", "HSE06 levels of a random cell of 256 atoms in our DFT code, 4 runs (256 atoms): 25 to 28 s each on one H100.", "HSE06 levels of a random cell of 256 atoms in our DFT code, 4 runs (256 atoms): 17 to 18 s each on one H200."]}